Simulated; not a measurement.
{"formula": "MnSnO3", "space_group": "R-3", "property": "relaxed structure and formation energy", "method": {"name": "r²SCAN+U (U = 1.7 eV on Mn)", "program": "dft", "known_error": "On oxides and halides with a U in our tests, it missed measured formation enthalpies by 0.03 eV per atom and volumes by 1% on average. Its competing phases and elements may have used any of our builds. Put on one zero, their energies agreed within 0.13 meV per atom in nine of ten, but about one magnetic run in fifty ended in another state."}, "notes": ["A learned potential took the relaxation's first steps, and DFT finished it. No distortion of lower symmetry was looked for, except any that an order of spins or orbitals brings, so the crystal may be unstable against one.", "The values with spin–orbit coupling rest on a further run, with no atom moved and the spins started along c. All the others leave it out.", "The hull is built from a list of measured and predicted phases of these elements, in the same method. Most of those were relaxed by a learned potential and then loosely by DFT, which in a few left the potential's cell as it was.", "The energies of the metals with a U, and of O₂, F₂ and Cl₂, each have a shift that is fitted to measured formation enthalpies.", "The formation energy is relative to Mn's fitted energy, grey Sn and O₂'s fitted energy.", "In our tests on oxides of divalent Mn or Ni, the gap in r²SCAN with a U was mostly too narrow, by up to 1.8 eV.", "r²SCAN+U can choose the wrong magnetic order, or give one to a crystal that really has none."], "structure": {"cell": {"a": 5.371, "c": 14.531}, "sites": [["Mn", "6c", 0, 0, 0.1376], ["Sn", "6c", 0, 0, 0.3486], ["O", "18f", 0.0172, 0.3089, 0.254]], "relaxed_in": "r²SCAN+U (U = 1.7 eV on Mn)", "before_relaxation": {"source": "a measured one from the Crystallography Open Database", "space_group": "R-3", "cell": {"a": 5.359, "c": 14.505}, "sites": [["Mn", "6c", 0, 0, 0.1383], ["Sn", "6c", 0, 0, 0.3488], ["O", "18f", 0.021, 0.309, 0.252]]}}, "values": {"formation_energy_eV_per_atom": -1.981, "energy_above_hull_meV_per_atom": 1, "band_gap_eV": 1.55, "gap_is_direct": false, "least_direct_gap_eV": 1.62, "density_g_per_cm3": 6.08, "volume_Å3_per_atom": 12.1, "magnetic_order": "antiferromagnetic", "kind_of_order_is_decided_in_this_method": true, "net_moment_μB_per_formula_unit": 0.0, "formation_energy_with_spin_orbit_eV_per_atom": -1.976, "band_gap_with_spin_orbit_eV": 1.55, "dimensions_of_bonding": 3, "is_polar": false, "nearest_neighbours_Å": {"Sn–O": 2.04, "Mn–O": 2.13}, "neighbours": {"Mn": "6 O (3 at 2.13 and 3 at 2.34 Å) [MnO₆ octahedron, angles 73 to 105°]", "Sn": "6 O (3 at 2.04 and 3 at 2.12 Å) [SnO₆ octahedron, angles 82 to 101°]", "O": "2 Sn at 2.04 and 2.12 Å and 2 Mn at 2.13 and 2.34 Å"}, "shortest_distances_of_other_pairs_Å": {"Mn–Sn": 3.07, "Sn–Sn": 3.13, "Mn–Mn": 3.21}, "lowest_mixture_of_other_formulas": [{"formula": "Mn2SnO4", "space_group": "Imma", "share_of_atoms": 0.7, "formation_energy_eV_per_atom": -1.989, "structure_is_from": "the Materials Project"}, {"formula": "SnO2", "space_group": "P4_2/mnm", "share_of_atoms": 0.3, "formation_energy_eV_per_atom": -1.968, "structure_is_from": "the Materials Project"}], "energy_above_that_mixture_meV_per_atom": 1}, "measured": ["Measured at an unlisted temperature: a = 5.359 Å and c = 14.505 Å (Annales de Chimie (Paris), page 559, 1979; COD 1004021). The relaxed volume is 0.6% larger. In the measured cell, the relaxed fractional coordinates put every atom within 0.04 Å of its measured place.", "Measured: volume 12.02 Å³/atom (diffraction)."], "notes_on_the_results": {"notes": ["Through its 6 O, Mn shares a face with 1 Sn, edges with 3 Mn, and corners with 9 Sn. Through its 6 O, Sn shares a face with 1 Mn, edges with 3 Sn, and corners with 9 Mn.", "Another structure of this formula, one from the Materials Project in space group R3c, lies 12 meV per atom above the crystal.", "The relaxed crystal is itself among the listed phases, one from the Materials Project, and the Materials Project or the COD lists a sample in its space group.", "Occupations of the d shells' natural orbitals, out of 1 for each spin, with U = 1.7 eV on Mn: Mn, majority 1.00 × 3, 0.99 × 2 and minority 0.08 × 2, 0.03 × 3.", "The band gap is indirect, from a point near k = (0, 0, 0.44) to Γ. At their nearest, the two edges' k-points lie 0.19 Å⁻¹ apart. The least direct gap lies at Γ. Here k is in the reciprocal axes of the conventional cell."]}, "run_times": {"relaxation_and_ground_state": ["r²SCAN+U single point, 9 runs (spin-polarised): from 6 s (10 atoms, 108 k-points, light settings) to 15 s (10 atoms, 7×7×7 k-mesh) on 4 vCPUs, summing to 85 s.", "r²SCAN+U single point, 4 runs (20 atoms, spin-polarised, light settings): from 5 s to 9 s (both of those: 54 k-points) on 16 vCPUs (AMD EPYC), summing to 28 s.", "r²SCAN+U relaxation, 2 runs (10 atoms, spin-polarised): 14 s (98 k-points, 6 steps) and 31 s (7×7×7 k-mesh, 5 steps) on 4 vCPUs.", "r²SCAN+U single point with band energies, 3 runs (10 atoms, spin-polarised): from 11 s (4×4×4 k-mesh, bands at 10 k-points) to 47 s (7×7×7 k-mesh, bands at 10 k-points) on 4 vCPUs (Intel Xeon), summing to 98 s.", "r²SCAN+U+SOC single point with band energies (10 atoms, 4×4×4 k-mesh, bands at 10 k-points): 61 s on 4 vCPUs (Intel Xeon 6975P-C).", "Together these used 27 vCPU-minutes."]}}